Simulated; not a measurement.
{"formula": "C9H27Si3Sn", "space_group": "R32", "property": "spin–orbit splittings at the band edges", "method": {"name": "r²SCAN with spin–orbit coupling", "program": "dft", "known_error": "In our tests on 11 semiconductors with no atom heavier than tellurium, r²SCAN's split-off energies were typically 5% under the measured ones (in Carrier and Wei, arXiv:cond-mat/0403409), while its gaps are usually too narrow, and its spin splittings have had only one test against measurement (Sakano et al., arXiv:1205.3005)."}, "notes": ["The bands, and so the gap, were made self-consistent with spin–orbit coupling, with no atom moved.", "Coordinates of k are in the reciprocal axes of the conventional cell.", "The remaining notes are on the crystal's structure and ground state.", "In a crystal of molecules, the gap in r²SCAN+rVV10 was typically 35 to 45% narrower than by G₀W₀ in our tests."], "caution": "The crystal's structure or ground state is in some doubt; see the notes after the results.", "values": {"r²SCAN_gap_without_the_coupling_eV": 4.1, "r²SCAN_gap_with_the_coupling_eV": 4.07, "valence_top_at": "zone-boundary point k = (0.5, 0.5, 0)", "conduction_bottom_at": "near k = (0, 0, 0.13)", "valence_spin_splitting_meV": 0, "valence_spin_splitting_coefficient_α_eV_Å": "under 0.05", "conduction_spin_splitting_meV": 0}, "structure": {"cell": {"a": 16.43, "c": 11.733}, "sites": [["Sn", "6c", 0, 0, 0.1195], ["Si", "18f", 0.0812, 0.1665, 0.2083], ["C", "18f", -0.003, 0.2159, 0.8053], ["C", "18f", 0.0562, 0.8997, 0.3645], ["C", "18f", 0.0841, 0.616, 0.81], ["H", "18f", -0.0164, 0.8446, 0.3794], ["H", "18f", 0.0374, 0.2901, 0.23], ["H", "18f", 0.0195, 0.5875, 0.8605], ["H", "18f", 0.0667, 0.9635, 0.4067], ["H", "18f", 0.0147, 0.238, 0.8939], ["H", "18f", -0.0256, 0.756, 0.1412], ["H", "18f", 0.0766, 0.8081, 0.0562], ["H", "18f", 0.0631, 0.2404, 0.7591], ["H", "18f", 0.1019, 0.8782, 0.4068]], "relaxed_in": "r²SCAN+rVV10", "starting_structure": "a measured one from the Crystallography Open Database"}, "ground_state": {"method": "r²SCAN+rVV10", "program": "dft", "energy_above_hull_meV_per_atom": 64, "magnetic_order": "none"}, "notes_on_the_results": {"notes": ["Without the coupling, the valence edge at the zone-boundary point k = (0.5, 0.5, 0) has three levels within 335 meV. With it, the second pair of levels there lies 148 meV lower than the first, and the third 447 meV lower. The closest fit to one threefold level has a split-off energy of 273 meV. That doesn't count as a value, since levels so far apart may be unrelated, and fit by chance.", "Without the coupling, the conduction edge isn't a threefold level that lies clear of the other bands, so it gets no split-off energy.", "Spins at the valence edge: the band's two branches lie within 1 meV of each other. Near the zone-boundary point k = (0.5, 0.5, 0) they have no splitting that is linear in k, or one with a coefficient under 0.05 eV Å. The fit gives about 0.030, which is too small to be resolved here.", "Spins at the conduction edge: the band's two branches lie within 1 meV of each other. The edge lies 0.067 Å⁻¹ from Γ, where time reversal makes them meet, and 3.6 meV lower than the band there. That is more than the splitting, so the edge has been moved by something else, and no linear coefficient describes it.", "The remaining notes are on the crystal's structure and ground state.", "The crystal's relaxation moved far from the starting structure."]}, "run_times": {"this_property": ["r²SCAN single point, 2 runs (80 atoms): 13 s (54 k-points) and 15 s (3×3×3 k-mesh) on 16 vCPUs.", "r²SCAN single point with band energies, 5 runs (80 atoms, 3×3×3 k-mesh): from 12 s (bands at 11 k-points) to 32 s (bands at 12 k-points) on 16 vCPUs, summing to 1.8 min.", "r²SCAN+SOC single point with band energies (80 atoms, 3×3×3 k-mesh, with a search for the band edges over many further k-points): 1.7 min on 16 vCPUs (AMD EPYC).", "Together these used 65 vCPU-minutes."]}}